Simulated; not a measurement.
{"formula": "Ca2MgSi2O7", "space_group": "P-42_1m", "property": "the elastic constants, and the bulk, shear and Young's moduli", "method": {"name": "small strains, starting from the crystal as relaxed in BEEF-vdW", "program": "VASP 6.6.1", "run_in": "BEEF-vdW", "as_run": ["VASP strained the relaxed crystal, in BEEF-vdW."], "in_general": "The cell is strained slightly along each independent direction, its atoms are relaxed, and the elastic constants are read from the stresses, in the ground state's own method and magnetic order. The moduli are Hill's means for a dense polycrystal at 0 K. They say how a perfect crystal gives at first, and nothing of when it yields or breaks. Our DFT code, VASP or ABINIT gives the forces and stresses, and our own scripts fit the constants to them. Outside our DFT code they also relax the atoms, and they correct VASP's stress for its cutoff."}, "notes": ["VASP strained the relaxed crystal, in BEEF-vdW."], "values": {"bulk_modulus_in_GPa": 85, "shear_modulus_in_GPa": 35, "Young's_modulus_in_GPa": 92}, "structure": {"cell": {"a": 7.919, "c": 5.072}, "sites": [["Ca", "4e", 0.1705, 0.6705, 0.4979], ["Mg", "2a", 0, 0, 0], ["Si", "4e", 0.3593, 0.8593, 0.0695], ["O", "2c", 0, 0.5, 0.8145], ["O", "4e", 0.3568, 0.8568, 0.752], ["O", "8f", 0.0821, 0.1855, 0.7819]], "relaxed_in": "BEEF-vdW", "starting_structure": "a calculated one from the Materials Project"}, "notes_on_the_results": {"notes": ["Elastic constants in GPa (atoms relaxed under strains of about 1%, x along a and y in the plane of a and b): C₁₁ = 145, C₁₂ = 75.9, C₁₃ = 43.9, C₃₃ = 146, C₄₄ = 20.7, C₆₆ = 60.7.", "A polycrystal, by Hill's mean: bulk modulus 84.6 GPa, shear modulus 34.9 GPa, Young's modulus 92.1 GPa, Poisson's ratio 0.32."]}, "run_times": {"this_calculation": ["The learned potential PET-OMat, finite-difference Hessian to precondition DFT's relaxation, 5 runs (24 atoms): 11 to 17 s each on 4 vCPUs (Intel Xeon), summing to 75 s.", "VASP, BEEF-vdW relaxation in a fixed cell for the elastic constants, 5 runs (24 atoms, 54 k-points): from 83 s (2 steps) to 6.8 min (4 steps) on 32 vCPUs, summing to 23 min.", "Together these used 12 vCPU-hours."]}}